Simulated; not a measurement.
{"title": "Infrared bands before and after a step. Ligand exchange on a hydrogen-ended face, on Ge(100)-(2×1), with one H on each dimer atom: SiMe₃(NMe₂) binds at Ge–H and loses NMe₂ as HNMe₂", "sort": "ligand exchange on a hydrogen-ended face", "process": "Steps of this sort occur in an inhibitor's adsorption for area-selective deposition. These molecules and this surface are one of many combinations that were calculated for comparison, and need not be a working process.", "equation": "Ge–H* + SiMe₃(NMe₂) → Ge–SiMe₃* + HNMe₂", "notation": "A star marks what is bound to the surface. Me is methyl and NMe₂ is dimethylamido.", "surface": "Ge(100)-(2×1), with one H on each dimer atom", "molecules": ["SiMe₃(NMe₂), (dimethylamino)trimethylsilane (DMATMS)", "HNMe₂, dimethylamine"], "series": [{"series": "on several surfaces: SiMe₃(NMe₂) binds at X–H and loses NMe₂ as HNMe₂", "what_changes": "the surface", "here": "Ge(100)-(2×1), with one H on each dimer atom"}, {"series": "on Ge(100)-(2×1), with one H on each dimer atom: a precursor of Si binds at Ge–H and loses NMe₂ as HNMe₂", "what_changes": "the rest of the precursor", "here": "SiMe₃(NMe₂)"}], "method": {"structures": "The slab was cut from the bulk crystal, with 7 atomic layers and an H-capped back. The lowest 2 layers and their H are held. The cell has r²SCAN+rVV10's own lattice constants. A learned potential (or in a few steps a rule) proposed the step's product, and r²SCAN+rVV10 in our DFT code relaxed it and the surface before the step. Lower forms may exist. The periodic cell is 11.31 by 11.31 Å at 90°, with about 10 Å of vacuum along z. For this record each method relaxed all but the 32 held atoms again, in that same cell, by our quasi-Newton optimiser on VASP's forces, to 0.015 eV/Å unless a doubt says otherwise.", "dft": "Plane-wave PAW DFT in VASP 6.6.1, with a cutoff of 520 eV, a 2×2 mesh of k-points shifted from Γ by 0.5 and 0.5 of a step, Gaussian smearing of 0.01 eV, a dipole correction, and no spin unless a note says so. The slab's Ge has no semicore shells, but for some or all of the atoms that move. A value is r²SCAN+rVV10's unless it names another method.", "vibrations": "Each method's force constants are from central differences of its forces, at ±0.03 Å, or ±0.015 Å for an H on C, N, O, F or another H. Only the atoms whose positions are listed move: the added and the reacting groups, some other groups whose bond to H the step stretches, shortens or turns, and some of the atoms that hold them. The others are held in place, and atoms that a translation of the slab relates share their constants.", "bands": "A band gathers nearby modes with one assignment, and gives their summed intensity and their mean wavenumber, weighted by the intensities of r²SCAN+rVV10's modes. Another method's modes, and those with every moving H replaced by D, are matched by overlap, and left out where that is poor. Modes under 300 cm⁻¹ aren't given, nor the slab's own, nor most that are dark because like groups move out of phase. A band's coupling is the kinetic energy that the held neighbours would have as free masses, as a share of its own. It's stated from 4%, where the band is less sure, and the band is left out from 8%, or from 30% for a ligand's own motion. Some that are given still lie among the slab's own phonons, and would mix with them.", "assignments": "Our code makes the assignments, by each bond's share of the potential energy and the bends' kinetic energies. Shares are rough for bends, and for bonds in a ring or a bridge, so a name with a share under half is unsure too. “On” lists a group's bonded neighbours, and a dash says nothing of a bond's order. Symmetric and antisymmetric compare a bridge's bonds to like atoms, and otherwise the like bonds of the atom that is named first. A force constant is the Cartesian one between the bond's two atoms, along the bond, and not a valence one.", "intensities": "An intensity is the usual double-harmonic one, per mole of cells, for only the named directions of the field. The normal one is from the slope of the whole cell's dipole, so it includes the slab's screening, and is that for a field in the vacuum. That slope is found from the forces in fields of ±0.1 V/Å. The in-plane one sums both directions, from PBEsol's Born charges by perturbation theory, with no dipole correction. These are rough on so few k-points, and what their sum misses zero by is taken off the slab's own heavy atoms. ", "anharmonicity": "“With anharmonicity” is an estimate for stretches of H, which takes each bond as a Morse oscillator whose exponent is from DFT's forces at ±0.06 Å, with one exponent for all of a carbon's H. It's rough for hydrogen-bonded groups."}, "known_errors": ["Against 31 measured bands of groups on semiconductors, r²SCAN+rVV10's wavenumbers (with anharmonicity for stretches of H, and otherwise harmonic) are a median 0.6% off, or 12 cm⁻¹, with 12 too high. 30 are within 6%, and the worst is 7% off. Of 23 differences of 20 cm⁻¹ or more between like bands, 23 have the right sign, and their median error is 30%. That passed our marks, which were a median of 2.5%, nine in ten within 6%, four signs in five, and differences to 50%.", "Intensities weren't checked on surfaces. In 21 measured bands of 8 small gases, r²SCAN+rVV10's are a median 18% off, and lie between 0.7 and 1.6 times the measured ones, which are themselves unsure by 10 to 20%.", "On 10 structures, letting one more shell of atoms move moved the bands above 1200 cm⁻¹ by a median of under 0.1% (at most 0.9%), and moved or split the lower ones by a median 0.7% (at most 7.4%). The former's intensities of over 10 km/mol changed by a median of under 1% (at most 87%).", "On 10 structures, a cutoff of 800 eV with finer grids (or on a metal a finer k-mesh and semicore shells) moved the bands above 1200 cm⁻¹ by a median 0.4% (at most 0.9%), and moved or split the lower ones by a median 0.2% (at most 2.1%). The former's intensities of over 10 km/mol changed by a median 3% (at most 25%).", "Wavenumbers are unscaled, and are for this one structure at rest, with its periodic images moving in phase. Overtones, Fermi resonances, line widths, temperature, other conformers and sites, and coupling to groups that are held are all left out."], "before_the_step": {"moving_atoms": "GeH", "modes_given": "3 of 6", "bands": [{"assignment": "Ge–H stretch of GeH on three Ge", "at": "Ge50", "modes": 1, "harmonic_per_cm": {"r²SCAN+rVV10": 2057, "rev-vdW-DF2": 1965, "PBEsol": 1997}, "with_anharmonicity_per_cm": 1976, "harmonic_with_D_per_cm": 1464, "bond_Å": {"r²SCAN+rVV10": 1.541, "rev-vdW-DF2": 1.557, "PBEsol": 1.549}, "force_constant_eV_per_Å2": 15.0}, {"assignment": "bend of GeH on three Ge", "at": "Ge50", "modes": 2, "harmonic_per_cm": {"r²SCAN+rVV10": 555, "rev-vdW-DF2": 516, "PBEsol": 527}, "range_per_cm": [552, 557], "harmonic_with_D_per_cm": 396, "normal_intensity_km_per_mol": {"r²SCAN+rVV10": 0.3, "rev-vdW-DF2": 0.3, "PBEsol": 0.2}}], "agreement": "rev-vdW-DF2's wavenumbers lie a mean 5.7% below r²SCAN+rVV10's. PBEsol's wavenumbers lie a mean 4.0% below r²SCAN+rVV10's.", "positions_Å": "Ge50 9.02 7.95 14.04; H74 8.64 8.33 15.48"}, "after_the_step": {"moving_atoms": "GeSiC₃H₉", "modes_given": "28 of 42", "bands": [{"assignment": "antisymmetric C–H stretch of CH₃ on Si", "at": "C82 C86 C90", "modes": 6, "harmonic_per_cm": {"r²SCAN+rVV10": 3093, "rev-vdW-DF2": 3008, "PBEsol": 3030}, "range_per_cm": [3084, 3107], "by_field_per_cm": {"normal": 3087, "in_plane": 3099}, "with_anharmonicity_per_cm": 2965, "harmonic_with_D_per_cm": 2287, "normal_intensity_km_per_mol": {"r²SCAN+rVV10": 14, "rev-vdW-DF2": 12, "PBEsol": 6.8}, "in_plane_intensity_km_per_mol": {"PBEsol": 17}, "bond_Å": {"r²SCAN+rVV10": 1.094, "rev-vdW-DF2": 1.102, "PBEsol": 1.104}, "force_constant_eV_per_Å2": 30.0}, {"assignment": "symmetric C–H stretch of CH₃ on Si", "at": "C82 C86 C90", "modes": 3, "harmonic_per_cm": {"r²SCAN+rVV10": 3006, "rev-vdW-DF2": 2928, "PBEsol": 2940}, "with_anharmonicity_per_cm": 2877, "harmonic_with_D_per_cm": 2159, "normal_intensity_km_per_mol": {"r²SCAN+rVV10": 6.4, "rev-vdW-DF2": 7.2, "PBEsol": 6.2}, "in_plane_intensity_km_per_mol": {"PBEsol": 6.1}, "bond_Å": {"r²SCAN+rVV10": 1.095, "rev-vdW-DF2": 1.103, "PBEsol": 1.104}, "force_constant_eV_per_Å2": 29.9}, {"assignment": "antisymmetric deformation of CH₃ on Si", "at": "C82 C86 C90", "modes": 6, "harmonic_per_cm": {"r²SCAN+rVV10": 1439, "rev-vdW-DF2": 1399, "PBEsol": 1375}, "range_per_cm": [1426, 1450], "harmonic_with_D_per_cm": 1039, "normal_intensity_km_per_mol": {"r²SCAN+rVV10": 6.6, "rev-vdW-DF2": 6.6, "PBEsol": 6.3}, "in_plane_intensity_km_per_mol": {"PBEsol": 42}}, {"assignment": "umbrella of CH₃ on Si", "at": "C82 C86 C90", "modes": 3, "harmonic_per_cm": {"r²SCAN+rVV10": 1257, "rev-vdW-DF2": 1227, "PBEsol": 1201}, "range_per_cm": [1254, 1268], "harmonic_with_D_per_cm": 995, "normal_intensity_km_per_mol": {"r²SCAN+rVV10": 6.2, "rev-vdW-DF2": 4.9, "PBEsol": 5.6}, "in_plane_intensity_km_per_mol": {"PBEsol": 52}}, {"assignment": "rock of CH₃ on Si", "at": "C82 C86 C90", "modes": 3, "harmonic_per_cm": {"r²SCAN+rVV10": 847, "rev-vdW-DF2": 826, "PBEsol": 815}, "range_per_cm": [845, 856], "harmonic_with_D_per_cm": 705, "normal_intensity_km_per_mol": {"r²SCAN+rVV10": 81, "rev-vdW-DF2": 74, "PBEsol": 80}, "in_plane_intensity_km_per_mol": {"PBEsol": 250}}, {"assignment": "rock of CH₃ on Si", "at": "C82 C86 C90", "share_percent": 53, "mixed_with": "antisymmetric Si–C stretch of CH₃ on Si (37%)", "modes": 2, "harmonic_per_cm": {"r²SCAN+rVV10": 748, "rev-vdW-DF2": 729, "PBEsol": 725}, "normal_intensity_km_per_mol": {"r²SCAN+rVV10": 1.3, "rev-vdW-DF2": 1.4, "PBEsol": 0.7}, "in_plane_intensity_km_per_mol": {"PBEsol": 3.6}}, {"assignment": "antisymmetric Si–C stretch of CH₃ on Si", "at": "C82 C86 C90", "share_percent": 50, "mixed_with": "rock of CH₃ on Si (42%)", "modes": 2, "harmonic_per_cm": {"r²SCAN+rVV10": 696, "rev-vdW-DF2": 676, "PBEsol": 671}, "harmonic_with_D_per_cm": 546, "normal_intensity_km_per_mol": {"r²SCAN+rVV10": 0.5, "rev-vdW-DF2": 0.5, "PBEsol": 0.1}, "in_plane_intensity_km_per_mol": {"PBEsol": 28}, "bond_Å": {"r²SCAN+rVV10": 1.871, "rev-vdW-DF2": 1.882, "PBEsol": 1.875}, "force_constant_eV_per_Å2": 14.3}, {"assignment": "rock of CH₃ on Si", "at": "C82 C86 C90", "modes": 1, "harmonic_per_cm": {"r²SCAN+rVV10": 676, "rev-vdW-DF2": 663, "PBEsol": 648}, "harmonic_with_D_per_cm": 509, "normal_intensity_km_per_mol": {"r²SCAN+rVV10": 0.0, "rev-vdW-DF2": 0.0, "PBEsol": 0.0}, "in_plane_intensity_km_per_mol": {"PBEsol": 0.3}}, {"assignment": "symmetric Si–C stretch of CH₃ on Si", "at": "C82 C86 C90", "modes": 1, "harmonic_per_cm": {"r²SCAN+rVV10": 623, "rev-vdW-DF2": 602, "PBEsol": 612}, "harmonic_with_D_per_cm": 557, "normal_intensity_km_per_mol": {"r²SCAN+rVV10": 6.1, "rev-vdW-DF2": 6.2, "PBEsol": 5.9}, "in_plane_intensity_km_per_mol": {"PBEsol": 8.7}, "bond_Å": {"r²SCAN+rVV10": 1.871, "rev-vdW-DF2": 1.882, "PBEsol": 1.875}, "force_constant_eV_per_Å2": 14.3}, {"assignment": "Ge–Si stretch of Si on three C and Ge", "at": "Si81", "share_percent": 67, "modes": 1, "harmonic_per_cm": {"r²SCAN+rVV10": 344, "rev-vdW-DF2": 327, "PBEsol": 328}, "harmonic_with_D_per_cm": 323, "bond_Å": {"r²SCAN+rVV10": 2.398, "rev-vdW-DF2": 2.419, "PBEsol": 2.41}, "force_constant_eV_per_Å2": 7.9}], "agreement": "rev-vdW-DF2's wavenumbers lie a mean 2.9% below r²SCAN+rVV10's, and it agrees on the order of 11 of 11 pairs of bands 20 to 200 cm⁻¹ apart. PBEsol's wavenumbers lie a mean 3.4% below r²SCAN+rVV10's, and it agrees on the order of 11 of 11 pairs of bands 20 to 200 cm⁻¹ apart.", "positions_Å": "Ge50 9.01 7.98 14.12; Si81 8.56 8.79 16.34; C82 8.34 10.64 16.20; H83 7.62 10.91 15.43; H84 7.97 11.06 17.15; H85 9.29 11.14 15.97; C86 7.00 8.00 17.00; H87 6.77 8.40 18.00; H88 7.11 6.91 17.10; H89 6.14 8.20 16.36; C90 10.03 8.39 17.42; H91 10.16 7.31 17.54; H92 9.90 8.83 18.41; H93 10.95 8.79 17.00"}, "difference_spectrum": {"about": "r²SCAN+rVV10's harmonic spectrum of the moving groups alone, after the step less before, for a field along the normal, with Gaussian lines 20 cm⁻¹ wide at half height. These are its largest peaks above 950 cm⁻¹ that come from the bands given, each as the km/mol of one line of the same height. A band that only shifts makes a loss beside a gain, though one of the two can be too low or too weak to be listed. Gases aren't included. Nor are any groups that were held, whose intensities can change by as much or more, as an adsorbate screens or turns them.", "peaks": [{"per_cm": 3087, "gain": 13, "mostly": "antisymmetric C–H stretch of CH₃ on Si"}, {"per_cm": 3005, "gain": 6.4, "mostly": "symmetric C–H stretch of CH₃ on Si"}, {"per_cm": 2057, "mostly": "Ge–H stretch of GeH on three Ge"}, {"per_cm": 1439, "gain": 4.2, "mostly": "antisymmetric deformation of CH₃ on Si"}, {"per_cm": 1259, "gain": 4.8, "mostly": "umbrella of CH₃ on Si"}], "held_groups": "By PBEsol's forces in fields of ±0.1 V/Å, and with each bond as a local mode, the held bonds' stretches' summed normal intensity goes from 176 to 146 km/mol for 7 Ge–H."}, "run_times": ["r²SCAN+rVV10 relaxation in VASP, after a rough warm-up in PBEsol, 2 runs (80 to 92 atoms): 676 to 837 s each on 32 vCPUs (AMD EPYC).", "r²SCAN+rVV10 force constants and dipole derivatives by finite differences in VASP, after a rough warm-up in PBEsol, 5 runs (80 to 92 atoms): 2,511 to 6,481 s each on 32 vCPUs (AMD EPYC).", "r²SCAN+rVV10 forces in two fields along the normal in VASP, after a rough warm-up in PBEsol, 2 runs (80 to 92 atoms): 510 to 566 s each on 32 vCPUs (AMD EPYC).", "rev-vdW-DF2 relaxation in VASP, after a rough warm-up in PBEsol, 2 runs (80 to 92 atoms): 1,325 to 1,900 s each on 16 vCPUs (AMD EPYC).", "rev-vdW-DF2 force constants and dipole derivatives by finite differences in VASP, after a rough warm-up in PBEsol, 3 runs (80 to 92 atoms): 2,074 to 12,168 s each on 16 vCPUs (AMD EPYC).", "rev-vdW-DF2 forces in two fields along the normal in VASP, after a rough warm-up in PBEsol, 2 runs (80 to 92 atoms): 441 to 650 s each on 16 vCPUs (AMD EPYC).", "PBEsol relaxation in VASP, after a rough warm-up in PBEsol, 2 runs (80 to 92 atoms): 273 to 1,066 s each on 16 vCPUs (AMD EPYC, Intel Xeon).", "PBEsol force constants and dipole derivatives by finite differences in VASP, after a rough warm-up in PBEsol, 3 runs (80 to 92 atoms): 1,190 to 3,299 s each on 16 vCPUs (AMD EPYC, Intel Xeon).", "PBEsol Born charges by perturbation theory in VASP, after a rough warm-up in PBEsol, 2 runs (80 to 92 atoms): 1,641 to 2,596 s each on 16 vCPUs (AMD EPYC).", "PBEsol forces in two fields along the normal in VASP, after a rough warm-up in PBEsol, 2 runs (80 to 92 atoms): 451 to 540 s each on 16 vCPUs (AMD EPYC)."]}